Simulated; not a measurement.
{"formula": "Hf3Zr3CoAs2", "space_group": "P-62m", "property": "orbital make-up of the electronic states", "method": {"name": "r²SCAN, with Löwdin's projections of the states", "program": "our DFT code", "known_error": "In our tests on 61 crystals, our DFT code and VASP agreed within 0.05 eV on a centre and 1 point on a share nine times in ten, but another choice of orbitals often changes a share by 10 to 60% of itself, and typically moves a centre by 0.1 eV, or by 0.3 for an early metal's d and 0.7 for a metal's p."}, "notes": ["Our DFT code projects the states on free atoms' orbitals, made orthogonal by Löwdin's method, and our own script averages over energy, so counts and shares are approximate.", "A shell's centre is the mean energy of the middle 80% of its filled states, over all its element's atoms, and its marks are the means around their 10% and 90% points. Its count includes its share of the bonds, so a formally empty shell has one too.", "Energies are from the Fermi level, and states are counted down to −12 eV, or −17 for Hf 5d, Zr 4d, As 4s and As 4p. A shell may have gaps between its marks, so its centre is a mean and needn't be a level. Weight in a distant band can pull a mark far out, and the centre too.", "Densities of states are of both spins, and are converged to about 5%, except beside narrow peaks and in dips. Those at the Fermi level are averaged over about 0.1 eV, so beside a steep edge they take in its tail.", "The rest of the states lies in shells that aren't named, such as most elements' outer s, or in no orbital, as between the atoms. Most metals' empty p shells aren't projected on, so their neighbours' counts and shares take in part of that weight.", "These states are calculated without spin–orbit coupling, which would split Hf 5d."], "structure": {"cell": {"a": 7.469, "c": 3.542}, "sites": [["Hf", "3f", 0.2442, 0, 0], ["Zr", "3g", 0.5884, 0, 0.5], ["Co", "1b", 0, 0, 0.5], ["As", "2c", "1/3", "2/3", 0]], "relaxed_in": "r²SCAN", "starting_structure": "a calculated one from the Open Quantum Materials Database"}, "values": {"filled_shells": {"Hf 5d": {"electrons_per_atom": 3.1, "centre_eV": -1.91, "lower_mark_eV": -4.4, "upper_mark_eV": -0.3}, "Zr 4d": {"electrons_per_atom": 3.1, "centre_eV": -1.89, "lower_mark_eV": -5.4, "upper_mark_eV": -0.3}, "Co 3d": {"electrons_per_atom": 7.8, "centre_eV": -2.06, "lower_mark_eV": -2.8, "upper_mark_eV": -0.7}, "As 4s": {"electrons_per_atom": 1.5, "centre_eV": -11.75, "lower_mark_eV": -12.3, "upper_mark_eV": -9.5}, "As 4p": {"electrons_per_atom": 3.7, "centre_eV": -3.88, "lower_mark_eV": -5.4, "upper_mark_eV": -1.8}}, "states_at_the_fermi_level_per_eV_per_atom": 0.67, "mean_states_per_eV_per_atom_in_ranges_from_the_fermi_level": {"−1.5 to 0 eV": 0.91, "−0.3 to 0 eV": 0.91, "0 to 0.3 eV": 0.62, "0 to 1.5 eV": 0.57}, "shares_at_the_fermi_level_percent": {"Zr 4d": 40, "Hf 5d": 36, "Co 3d": 12, "As 4p": 2, "the rest": 11}, "states_at_the_fermi_level_per_eV_per_atom_of_its_element": {"Hf 5d": 0.72, "Zr 4d": 0.8, "Co 3d": 0.72, "As 4s": 0.007, "As 4p": 0.052}}, "ground_state": {"method": "r²SCAN", "program": "our DFT code", "energy_above_hull_meV_per_atom": 0, "magnetic_order": "none"}, "notes_on_the_results": {"notes": ["Within 1.5 eV of the Fermi level the density of states, per eV and atom and averaged over about 0.1 eV, is highest (1.23) at −0.75 eV. It stays above half of that from −1.33 to +0.13 eV. Within 1.5 eV of the Fermi level it is lowest (0.41) at +0.65 eV."]}, "run_times": {"this_property": ["Our DFT code, r²SCAN single point with density of states (9 atoms, 360 k-points, 1,900-point k-mesh for the density of states): 33 s on 16 vCPUs (AMD EPYC)."]}}